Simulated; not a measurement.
{"formula": "Ba2IrGe", "space_group": "Cm", "property": "relaxed structure and formation energy", "method": {"name": "r²SCAN+rVV10", "program": "dft", "known_error": "On layered crystals in our tests, it missed measured formation enthalpies by 0.08 eV per atom and volumes by 1.9% on average. Its competing phases and elements may have used any of our builds. Put on one zero, their energies agreed within 0.13 meV per atom in nine of ten, but about one magnetic run in fifty ended in another state."}, "notes": ["A learned potential took the relaxation's first steps, and DFT finished it. No distortion of lower symmetry was looked for, except any that an order of spins or orbitals brings, so the crystal may be unstable against one.", "In our tests the cohesive energies of 22 transition metals missed by 0.4 eV per atom on average, and a compound carries its elements' errors in proportion.", "The states at the Fermi level are averaged over about 0.1 eV.", "A label such as Ba1 counts that element's sites, in the structure's order.", "The formation energy is relative to bcc Ba, fcc Ir and diamond Ge."], "values": {"formation_energy_eV_per_atom": -0.503, "cohesive_energy_eV_per_atom": 4.53, "band_gap_eV": 0.0, "states_at_fermi_level_per_eV_per_atom": 0.8, "unenhanced_sommerfeld_coefficient_mJ_per_K2_per_mol_of_atoms": 1.89, "density_g_per_cm3": 6.22, "volume_Å3_per_atom": 35.99, "magnetic_order": "antiferromagnetic", "kind_of_order_is_decided_in_this_method": true, "net_moment_μB_per_formula_unit": 0.0, "dimensions_of_bonding": 2, "is_polar": true, "nearest_neighbours_Å": {"Ir–Ge": 2.51, "Ba–Ir": 3.3}, "neighbours": {"Ba1": "3 Ir (1 at 3.30 and 2 at 3.33 Å) and 3 Ge at 3.32 Å", "Ba2": "3 Ir (1 at 3.30 and 2 at 3.33 Å) and 3 Ge at 3.32 Å", "Ir": "3 Ge at 2.51 Å and 6 Ba (2 at 3.30 and 4 at 3.33 Å)", "Ge": "3 Ir at 2.51 Å and 6 Ba at 3.32 Å"}, "energy_above_hull_meV_per_atom": null}, "structure": {"cell": {"a": 7.503, "b": 4.37, "c": 9.318, "beta": 109.54}, "sites": [["Ba", "2a", 0, 0, 0], ["Ba", "2a", 0.2048, 0, 0.4941], ["Ir", "2a", 0.4339, 0, 0.2473], ["Ge", "2a", 0.768, 0, 0.2471]], "relaxed_in": "r²SCAN+rVV10", "before_relaxation": {"source": "a calculated one from the Alexandria database", "space_group": "R3m", "cell": {"a": 4.417, "c": 26.851}, "sites": [["Ba", "3a", 0, 0, 0], ["Ba", "3a", 0, 0, 0.1618], ["Ir", "3a", 0, 0, 0.4143], ["Ge", "3a", 0, 0, 0.7476]]}}, "notes_on_the_results": {"notes": ["The energy above the hull has no value, since the competing phases weren't searched for spins that no one atom holds, which could lower them too. Nor were the elements, so the formation energy may be too low. The crystal's state without spin lies at least 76 meV per atom above the hull, by our list of measured and predicted phases in the same method, and perhaps much more.", "The crystal's relaxation began in space group R3m with 4 atoms in the primitive cell, and didn't keep that symmetry.", "The strongest bonds, judged by their lengths, form layers, and the shortest contact between those is Ba–Ba at 4.99 Å.", "The spin density's absolute value adds up to 0.58 μB per formula unit, and the moments within atomic spheres, without their signs, to 0.02. Before it's relaxed, this state lies 6.3 meV per atom below the one without spin. Another pattern of the spins is too close in energy to rank, so the pattern is in doubt, and with it the bands near the Fermi level. DFT often gives a metal weak moments that the real one lacks, so this one's may not be real.", "Its bands and formation energy have no values with spin–orbit coupling, since the further runs for that didn't find the crystal's magnetic state again. Those runs have no gap, with the coupling or without it."]}, "run_times": {"relaxation_and_ground_state": ["The learned potential PET-MAD, first guess at the structure, which DFT may not use (4 atoms): 12 s on 4 vCPUs (Intel Xeon).", "r²SCAN+rVV10 single point, 20 runs: from 7 s (4 atoms, 64 k-points, spin-polarised) to 1.7 min (8 atoms, 64 k-points, spin-polarised, light settings) on 4 vCPUs, summing to 14 min.", "r²SCAN+rVV10 single point, 2 runs (8 atoms, 968 k-points, spin-polarised): 4.3 to 8.3 min each on 16 vCPUs (Intel Xeon).", "r²SCAN+rVV10 relaxation, 3 runs: from 41 s (4 atoms, 338 k-points, 6 steps) to 7.5 min (8 atoms, 150 k-points, spin-polarised, 8 steps) on 4 vCPUs (Intel Xeon), summing to 9.6 min.", "r²SCAN+rVV10 relaxation (8 atoms, 968 k-points, spin-polarised, 7 steps): 5.2 min on 16 vCPUs (Intel Xeon).", "r²SCAN+rVV10 single point with band energies (8 atoms, 968 k-points, bands at 225 k-points, spin-polarised): 3.0 min on 16 vCPUs (Intel Xeon).", "r²SCAN+rVV10 single point with density of states (8 atoms, 80 k-points, 640-point k-mesh for the density of states, spin-polarised): 2.5 min on 4 vCPUs (Intel Xeon).", "r²SCAN+rVV10+SOC single point with density of states (8 atoms, 80 k-points, 640-point k-mesh for the density of states): 5.7 min on 16 vCPUs (Intel Xeon).", "Together these used 8.8 vCPU-hours."]}}